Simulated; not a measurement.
{"formula": "C28H22CuN4O6", "space_group": "P-1", "property": "refractive index and optical absorption", "method": {"name": "r²SCAN+rVV10 by independent particles, moved to HSE06's gap, without excitons, local fields, phonons or spin–orbit coupling", "program": "dft", "known_error": "We have no test on magnets, and in our tests on 54 other crystals with direct gaps over 1.2 eV, it missed the refractive index measured below the gap by 3% on average."}, "notes": ["In a magnet one shift for all transitions is crude, and those within an ion's own shell, which colour many such crystals, are missing. Local fields, which are strong in a molecule or a molecular ion, would lower the index most along its bonds, and can halve the birefringence, though they hardly changed a carbonate's.", "The onsets share the error of HSE06's gap. In our tests on nine magnetic oxides of copper, HSE06's gap was always wider than the measured one, by 1.4 eV on average.", "Coordinates of k are in the reciprocal axes of the conventional cell.", "The remaining notes are on the crystal's structure and ground state.", "r²SCAN binds monovalent Cu in oxides too weakly against divalent Cu and the metal, by about 0.1 eV for each Cu atom in our test against measurement. So it makes Cu₂O unstable against CuO and Cu, though the real one is stable.", "Without a U, the gap in r²SCAN+rVV10 of a compound with moments on an open d shell can be several times too narrow.", "r²SCAN+rVV10 can choose the wrong magnetic order, or give one to a crystal that really has none."], "caution": "The crystal's structure or ground state is in some doubt; see the notes after the results.", "values": {"refractive_index_at_long_wavelengths": 1.85, "electronic_permittivity": 3.44, "refractive_index_at_589_nm": 1.96, "refractive_index_at_589_nm_by_polarisation": {"at 40° from a": 1.65, "at 21° from b": 1.9, "at 22° from c": 2.29}, "birefringence_at_long_wavelengths": 0.482, "birefringence_at_589_nm": 0.641, "abbe_number": null, "onset_of_direct_absorption_at_1_per_μm_eV": 2.82, "onset_above_band_gap_eV": 0.28, "onset_of_direct_absorption_at_10_per_μm_eV": 2.93, "direct_absorption_at_589_nm_per_μm": 0, "efficiency_of_an_ideal_solar_cell_0.5_μm_thick_by_direct_absorption_percent": 6.8}, "structure": {"cell": {"a": 8.15, "b": 8.172, "c": 10.934, "alpha": 69.1, "beta": 75.6, "gamma": 59.66}, "sites": [["N", "2i", 0.2719, 0.8669, 0.0346], ["N", "2i", 0.416, 0.3036, 0.9883], ["H", "2i", 0.1512, 0.3354, 0.087], ["H", "2i", 0.1544, 0.5028, 0.6604], ["H", "2i", 0.1699, 0.7774, 0.636], ["H", "2i", 0.1482, 0.5494, 0.9609], ["H", "2i", 0.2373, 0.481, 0.1121], ["H", "2i", 0.26, 0.9614, 0.1985], ["H", "2i", 0.2897, 0.6586, 0.4474], ["H", "2i", 0.3829, 0.1976, 0.2939], ["H", "2i", 0.4039, 0.5068, 0.2656], ["H", "2i", 0.4089, 0.7123, 0.8867], ["H", "2i", 0.3476, 0.2475, 0.8353], ["Cu", "1a", 0, 0, 0], ["C", "2i", 0.1237, 0.1717, 0.7207], ["C", "2i", 0.1213, 0.9817, 0.7347], ["C", "2i", 0.1762, 0.9107, 0.6267], ["C", "2i", 0.1971, 0.2663, 0.5946], ["C", "2i", 0.207, 0.4381, 0.5789], ["C", "2i", 0.2262, 0.4243, 0.0401], ["C", "2i", 0.2471, 1.0008, 0.5026], ["C", "2i", 0.2597, 0.1819, 0.4898], ["C", "2i", 0.2812, 0.5248, 0.4605], ["C", "2i", 0.3337, 0.2686, 0.372], ["C", "2i", 0.3474, 0.881, 0.1275], ["C", "2i", 0.3451, 0.4387, 0.3575], ["C", "2i", 0.4183, 0.7547, 0.9664], ["C", "2i", 0.4583, 0.2244, 0.8861], ["O", "2i", 0.0675, 0.2395, 0.8157], ["O", "2i", 0.0688, 0.8943, 0.8482], ["O", "2i", 0.2996, 0.9333, 0.4069]], "relaxed_in": "r²SCAN+rVV10", "starting_structure": "a measured one from the Crystallography Open Database"}, "ground_state": {"method": "r²SCAN+rVV10", "program": "dft", "energy_above_hull_meV_per_atom": 240, "magnetic_order": "ferromagnetic", "kind_of_order_is_decided_in_this_method": false}, "notes_on_the_results": {"notes": ["Every transition is moved up by 1.03 eV, which makes the least direct gap 2.57 eV, as in HSE06. The band gap in HSE06 is 2.54 eV, and without a phonon or the flip of a spin nothing is absorbed between the two.", "The transition across r²SCAN+rVV10's least direct gap, at the zone-boundary point k = (0.5, 0, 0.5), is forbidden or nearly so: its Kane energy 2|p|²/m is under 0.01 eV. The first transition at that point whose mean Kane energy is 1 eV or more lies 1.22 eV higher.", "Some polarisation reaches 1 per μm at 2.71 eV, and each has done so by 2.94 eV. But they don't all reach it at once until 3.88 eV.", "Up to 10 eV, the mean ε₂, smoothed by 0.1 eV, has 5 peaks, of which the lowest in energy and the most prominent are 2.6 at 3.0 eV, 3.6 at 4.5 eV, 3.0 at 6.1 eV and 2.8 at 7.0 eV.", "The mean index rises by 0.1461 from 656 to 486 nm, for an Abbe number of 6.6, which doesn't count, since the crystal absorbs at or near those wavelengths.", "Sunlight (AM1.5G) offers 5.7 mA/cm² above the band gap of 2.54 eV, of which a film 500 nm thick on a mirror, with no reflection at its front, absorbs 3.3. With only the radiative loss of a perfect absorber with that gap, a film's efficiency would be 6.8%.", "The remaining notes are on the crystal's structure and ground state.", "The crystal's relaxation moved far from the starting structure.", "Its volume ends 6% smaller than in the measured structure from which it began. The calculation leaves out thermal and zero-point expansion.", "The magnetic order is undecided, since the lowest states are too close to rank with confidence. The spins lie 8.1 Å or more apart and hardly couple, so they would be paramagnetic at all but the lowest temperatures."]}, "run_times": {"this_property": ["HSE06 single point with band energies (61 atoms, 18 k-points, bands at 7 k-points, spin-polarised): 64 s on 32 vCPUs (Intel Xeon).", "r²SCAN+rVV10 single point with independent-particle optics (61 atoms, 80 k-points, 249 bands, k·p interpolation between the k-points, spin-polarised): 6.0 min on 16 vCPUs (Intel Xeon).", "r²SCAN+rVV10 single point with independent-particle optics (61 atoms, 80 k-points, 1 k-point for the optics, 79 empty bands, spin-polarised): 3.6 min on 16 vCPUs (Intel Xeon).", "Together these used 3.1 vCPU-hours."]}}